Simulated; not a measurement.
{"formula": "Pd", "space_group": "Fm-3m", "property": "sound speeds, the Debye temperature, and rough estimates of the thermal conductivity", "method": {"name": "Christoffel's equation for sound, starting from the crystal as relaxed in OFR2", "program": "VASP 6.6.1", "run_in": "OFR2", "by_quantity": ["Debye temperature, longitudinal speed of sound, transverse speed of sound: OFR2, from the elastic constants"], "in_general": "The elastic constants, from strained cells in the ground state's own method, give the speeds and the Debye temperature. Cahill's model gives the conductivity of a glass, and Slack's formula a rough one for the crystal, with no scattering calculated and the anharmonicity guessed from Poisson's ratio. In our test on 51 measured crystals, with r²SCAN's elastic constants, Slack's was typically off by a factor of 2.6, either way. The ground state's own program gives the stresses. Our own scripts fit the elastic constants to them, and apply the published formulas."}, "values": {"longitudinal_sound_speed_of_a_polycrystal_in_km/s": 4.66, "shear_sound_speed_of_a_polycrystal_in_km/s": 2.04, "Debye_mean_of_the_sound_speeds_in_km/s": 2.27, "highest_sound_speed_in_any_direction_in_km/s": 4.96, "lowest_sound_speed_in_any_direction_in_km/s": 1.49, "acoustic_impedance_of_a_polycrystal_in_MRayl": 56.2, "Debye_temperature_from_the_elastic_constants_in_K": 276, "least_lattice_thermal_conductivity_at_300_K_by_Cahill's_model_in_W/(m_K)": 0.74, "lattice_thermal_conductivity_at_300_K_by_Slack's_formula_in_W/(m_K)": null}, "structure": {"cell": {"a": 3.885}, "sites": [["Pd", "4a", 0, 0, 0]], "relaxed_in": "OFR2", "starting_structure": "a measured one from the Crystallography Open Database"}, "notes_on_the_results": {"notes": ["Sound, from the elastic constants by VASP's OFR2: in a polycrystal 4.66 km/s lengthwise and 2.04 in shear, from a bulk modulus of 195 GPa, a shear modulus of 50.0 GPa and a density of 12.05 g/cm³. Its acoustic impedance is 56.2 MRayl.", "The three waves' speeds in km/s are 4.37, 2.51 and 2.51 along a. Over all directions they range from 1.49 to 4.96.", "Debye temperature: 276 K, from a mean speed of 2.27 km/s, which is over the single crystal's directions and weights the slowest waves most.", "Cahill's model gives 0.74 W/(m K) at 300 K for the conductivity that its lattice would have as a glass, which is roughly the least that it could have.", "In OFR2 it is a metal, whose electrons carry and scatter heat, so Slack's estimate is left out."]}, "run_times": {"this_calculation": ["The learned potential PET-OMat, finite-difference Hessian to precondition DFT's relaxation, 3 runs (1 atom): 1 s each on 4 vCPUs (AMD EPYC), summing to 3 s.", "VASP, OFR2 relaxation in a fixed cell for the elastic constants, 2 runs (1 atom, 30×30×30 k-mesh, spin-polarised, 1 step): 3.0 to 4.0 min each on 32 vCPUs (AMD EPYC).", "VASP, OFR2 relaxation in a fixed cell for the elastic constants (1 atom, 30×30×30 k-mesh, spin-polarised, 1 step): 77 s on 16 vCPUs (AMD EPYC).", "Together these used 4.1 vCPU-hours."]}}